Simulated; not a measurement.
{"formula": "Fr3TiCl6", "space_group": "C2/c", "property": "Bader charges", "method": {"name": "r²SCAN+U+rVV10 (U = 1.4 eV on Ti), with Bader's analysis of the density", "program": "our DFT code", "known_error": "In our tests on over 100 crystals, our DFT code's and VASP's mean charges of an element differed by 0.01 e in the median, and by about 0.3 e at most, in perchlorates, where our DFT code's match a calculation with all the electrons."}, "notes": ["A Bader charge is not an oxidation state: in a salt it's usually smaller, and in an alloy it also counts how the atoms share the space.", "Our own script averages the atoms' charges, and gives any maximum of the density on a bond between two like atoms of a non-metal or metalloid to those atoms.", "The values leave out spin–orbit coupling.", "The remaining notes are on the crystal's structure and ground state.", "The crystal's structure is within 0.1 Å of space group R-3c.", "Nearly all the compounds of Fr from which the hull is built are copies of like elements' compounds, so a missing competing phase is likelier than usual.", "In our tests on five chlorides and bromides, the gap in r²SCAN with a U was up to 1.5 eV too narrow.", "r²SCAN+U+rVV10 can choose the wrong magnetic order, or give one to a crystal that really has none.", "A U can give moments to a compound with one d electron that really has none, as it does the metal SrVO₃, and VO₂, whose ions really pair.", "With a U, an order of the d orbitals can distort a crystal far more than it really does."], "caution": "The crystal's structure or ground state is in some doubt; see the notes after the results.", "structure": {"cell": {"a": 13.108, "b": 12.649, "c": 9.125, "beta": 92.39}, "sites": [["Fr", "4e", 0, 0.5942, 0.25], ["Fr", "8f", 0.1729, 0.0778, 0.5956], ["Ti", "4c", 0.25, 0.25, 0], ["Cl", "8f", 0.0857, 0.1666, 0.9357], ["Cl", "8f", 0.1576, 0.4061, 0.0798], ["Cl", "8f", 0.2435, 0.176, 0.2501]], "relaxed_in": "r²SCAN+U+rVV10 (U = 1.4 eV on Ti)", "starting_structure": "a guess, made by putting other elements into another crystal's structure, with its cell estimated from like compounds, by learned potentials and a fit to DFT's volumes"}, "values": {"mean_charges_e": {"Fr": 0.89, "Ti": 1.94, "Cl": -0.77}, "mean_basin_volumes_Å3": {"Fr": 42.3, "Ti": 9.6, "Cl": 32.8}}, "ground_state": {"method": "r²SCAN+U+rVV10", "program": "our DFT code", "energy_above_hull_meV_per_atom": 25, "magnetic_order": "ferromagnetic", "kind_of_order_is_decided_in_this_method": false}, "notes_on_the_results": {"notes": ["The basins leave out 12% of the cell, where the density is under 0.001 electrons per bohr³.", "The remaining notes are on the crystal's structure and ground state.", "The crystal's relaxation began in space group R-3c with 20 atoms in the primitive cell, and didn't keep that symmetry.", "The magnetic order is undecided, since the lowest states are too close to rank with confidence. The spins lie 7.8 Å or more apart and hardly couple, so they would be paramagnetic at all but the lowest temperatures."]}, "run_times": {"this_property": ["Our DFT code, r²SCAN+U+rVV10 single point with Bader charges (20 atoms, 48 k-points, spin-polarised): 84 s on 16 vCPUs (Intel Xeon)."]}}